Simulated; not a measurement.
{"formula": "As2S3", "space_group": "P2_1/c", "property": "point defect", "of": {"defect": "Cl on S's site", "site": ["S", "4e", 0.0569, 0.7061, 0.1224]}, "method": {"name": "HSE06 supercell at one k-point, with the atoms held where r²SCAN+rVV10 left them after a search in PBEsol, and corrected for its size", "program": "VASP 6.6.1, with our DFT code for the band gap and the permittivities, and pydefect 0.10.1 for the correction", "known_error": "Twenty donors' levels were 0.13 eV from measured ones on average, but the eight deeper than 0.1 eV were 0.3 off and the worst 1.2."}, "notes": ["Only the nearest neighbours are listed, so longer bonds may be left out.", "The remaining notes are on the crystal's structure and ground state.", "The gap in r²SCAN+rVV10 is typically 20 to 30% too narrow, by our tests."], "caution": "Some of these results are doubtful; see the notes after them.", "values": {"host_band_gap_eV": 2.72, "stable_charges": [1, 0, -1], "transition_levels": [{"charges": "+1/0", "above_valence_band_eV": 1.47, "below_conduction_band_eV": 1.26}, {"charges": "0/-1", "above_valence_band_eV": 2.28, "below_conduction_band_eV": 0.44}]}, "structure": {"cell": {"a": 4.28, "b": 9.634, "c": 12.196, "beta": 110.07}, "sites": [["As", "4e", 0.0992, 0.3075, 0.2342], ["As", "4e", 0.3762, 0.179, 0.0129], ["S", "4e", 0.0569, 0.7061, 0.1224], ["S", "4e", 0.1672, 0.1028, 0.1517], ["S", "4e", 0.3865, 0.6222, 0.9007]], "relaxed_in": "r²SCAN+rVV10", "starting_structure": "a measured one from the Crystallography Open Database"}, "ground_state": {"method": "r²SCAN+rVV10", "program": "our DFT code", "energy_above_hull_meV_per_atom": 0, "magnetic_order": "none"}, "notes_on_the_results": {"notes": ["Charges from +1 to −1 were calculated, in a supercell of 60 atoms whose images lie 9.6 Å apart. There, at one mean-value k-point, away from Γ, VASP relaxed ten defect structures with PBEsol, and then, with r²SCAN+rVV10, the best at each charge that the defect held. A relaxation stops, often at its first step in the second functional, once it is predicted to gain under 4 meV more in the first or 8 meV in the second, and that gain is counted. One that runs out of steps may have up to 50 meV left. The size correction (after Kumagai and Oba) uses a static permittivity of 5.7 to 12.7 by axis. Of three sites it is on the one that is lowest at a charge of +1, by 0.11 and 0.20 eV in PBEsol. Its other charges were started only there, and on another site its levels may differ.", "VASP then ran HSE06 on three of the defect's structures and on the perfect cell, with the atoms held. Those are the states that were stable in r²SCAN or might become so, and the hybrid hasn't tested any other charge. The valence-band top is the perfect cell's highest level, moved by r²SCAN's step from its k-point to the true top, and the gap of 2.7 eV is HSE06's by our DFT code.", "As the Fermi level rises through the gap, the defect's charge goes from +1 to 0, then −1. (+1/0) lies 1.47 eV above the valence-band top and 1.26 eV below the conduction-band bottom. (0/−1) lies 2.28 eV above the valence-band top and 0.44 eV below the conduction-band bottom.", "Counting from the valence-band top, the study from r²SCAN+rVV10's energies, in the same gap, has (+1/0) at 1.44 eV; (0/−1) at 2.16 eV.", "At a charge of +1, it has 2 As at 2.53 Å, where S had 2 As at 2.30 Å. At a charge of 0, with one unpaired electron and 65% of the atoms' spin on one As, it has 1 As at 2.27 Å, where S had 2 As at 2.30 Å, and lies 0.6 Å off the site. At a charge of −1, it has 1 As at 2.24 Å, where S had 2 As at 2.30 Å, and lies 0.9 Å off the site.", "HSE06 often makes so wide a gap too narrow, by a few tenths of an eV or, in the widest, by over 2 eV, so levels may lie further from one edge or both than is given, and one just inside the true gap may be missed."]}, "run_times": {"this_property": ["Our DFT code, r²SCAN single point (20 atoms, 20 k-points): 9 s on 4 vCPUs (AMD EPYC).", "Our DFT code, r²SCAN single point (20 atoms, 84 k-points): 10 s on 16 vCPUs (AMD EPYC).", "Our DFT code, r²SCAN single point with band energies, 4 runs (20 atoms): from 6 s (20 k-points, bands at 37 k-points) to 14 s (20 k-points, bands at 72 k-points) on 16 vCPUs (AMD EPYC), summing to 38 s.", "Our DFT code, HSE06 single point with band energies (20 atoms, 24 k-points, bands at 1 k-point): 3.0 min on 16 vCPUs (AMD EPYC).", "Our DFT code, r²SCAN DFPT Γ-point phonons, permittivity and Born charges with their ground state (20 atoms, 45 k-points, 45-point k-mesh for the density and further k-points of its own for the field's response): 2.1 min on 16 vCPUs (AMD EPYC).", "pydefect, finite-size charge corrections, 11 runs: 2 to 3 s each on 4 vCPUs, summing to 29 s.", "Its runs, timed or not, include those on the perfect crystal, and the semilocal search for the defect's structures."]}}